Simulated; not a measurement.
{"formula": "Rb2Cd2PuTe4", "space_group": "C2/m", "property": "magnetic ground state among collinear orders", "method": {"name": "r²SCAN+rVV10", "program": "dft", "known_error": "On compounds of Ce, Yb and the actinides in our tests, it told rightly whether a magnet has a net moment or is an antiferromagnet in 29 of 41, and gave moments to 30 of 43 that have no magnetic order."}, "notes": ["The moments are spins alone, and a site's is that within a sphere whose radius is about 0.4 of its atom's shortest bond.", "The values with spin–orbit coupling rest on a further run, with no atom moved and the spins started along c. All the others leave it out. A small change in an actinide's spin doesn't show that the coupling matters little.", "A partly filled 5f shell has several states in r²SCAN, and a calculation can end in one that is up to 0.1 eV per atom above the lowest, with another gap and another ranking of the magnetic orders. In our tests, r²SCAN's volumes for metals with moments on plutonium ran from 6% too small to 10% too large.", "The moments on plutonium are the spins alone, without the orbital moment, which opposes the spin and is usually as large or larger. The real moments on plutonium, and their order, may be quite different, and in many such metals they vanish. With five 5f electrons plutonium's real moment is about 1 μB at most, and with six it is zero, so a larger spin here doesn't mean a larger real moment.", "DFT can miss strong correlation in the 5f bands of plutonium, so the real states at the Fermi level may be quite different.", "r²SCAN+rVV10 can give a metal moments that are too large, or that the real one lacks, and can choose the wrong order."], "caution": "Some of these results are doubtful; see the notes after them.", "values": {"magnetic_order": "antiferromagnetic", "kind_of_order_is_decided_in_this_method": false, "net_moment_μB_per_formula_unit": 0.0, "site_moments_μB": {"Pu": [5.44, -5.44]}, "with_spin_orbit": {"sizes_of_spin_moments_μB": {"Pu": 5.21}}, "without_it_on_the_same_k_points": {"sizes_of_spin_moments_μB": {"Pu": 5.42}}, "list_of_orders": [{"order": "the ground state's order (spins opposed in none of the Pu–Pu pairs at 4.68 Å, all at 8.63 Å and all at 8.75 Å)", "energy_meV_per_magnetic_atom": -6.5}, {"order": "spins opposed in all of the Pu–Pu pairs at 4.68 Å, all at 8.63 Å and half at 8.75 Å", "energy_meV_per_magnetic_atom": -5.2}, {"order": "spins opposed in all of the Pu–Pu pairs at 4.68 Å, none at 8.63 Å and half at 8.75 Å", "energy_meV_per_magnetic_atom": -4.3}, {"order": "spins opposed in none of the Pu–Pu pairs at 4.68 Å, all at 8.63 Å and none at 8.75 Å", "energy_meV_per_magnetic_atom": -2.2}, {"order": "parallel spins", "energy_meV_per_magnetic_atom": 0}]}, "structure": {"cell": {"a": 16.835, "b": 4.669, "c": 8.651, "beta": 108.35}, "sites": [["Rb", "4i", 0.1276, 0, 0.5596], ["Cd", "4i", 0.3327, 0, 0.0166], ["Pu", "2a", 0, 0, 0], ["Te", "4i", 0.206, 0, 0.1895], ["Te", "4i", 0.4916, 0, 0.2507]], "relaxed_in": "r²SCAN+rVV10", "starting_structure": "a calculated one from the Alexandria database"}, "ground_state": {"method": "r²SCAN+rVV10", "program": "dft", "energy_above_hull_meV_per_atom": 54}, "notes_on_the_results": {"notes": ["By their coarse meshes of k-points, the list's energies can be several meV off.", "The magnetic order is undecided, since the lowest states are too close to rank with confidence. One of them has a net moment of 5.9 μB per formula unit, and the values are for another. Spins are parallel out to 4.67 Å, and opposed in all of the Pu–Pu pairs at 8.65 Å and in all at 8.74 Å.", "This is the lowest state found from six collinear starts. The list's distances and energies, per Pu, are from rougher runs with fewer k-points, on the structure relaxed from parallel spins. With the two compared states relaxed and with the full k-points, this state lies 1.5 meV per Pu below parallel spins. The list leaves out further states, from +9.7 up."]}}